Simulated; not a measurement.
{"formula": "C15H13ClN4O4", "space_group": "P-1", "property": "spin–orbit splittings at the band edges", "method": {"name": "r²SCAN with spin–orbit coupling", "program": "dft", "known_error": "In our tests on 11 semiconductors with no atom heavier than tellurium, r²SCAN's split-off energies were typically 5% under the measured ones (in Carrier and Wei, arXiv:cond-mat/0403409), while its gaps are usually too narrow, and its spin splittings have had only one test against measurement (Sakano et al., arXiv:1205.3005)."}, "notes": ["The bands, and so the gap, were made self-consistent with spin–orbit coupling, with no atom moved.", "The crystal has an inversion, which with time reversal keeps every level twofold, so no band's spins are split.", "Coordinates of k are in the reciprocal axes of the conventional cell.", "The remaining notes are on the crystal's structure and ground state.", "In a crystal of molecules, the gap in r²SCAN+rVV10 was typically 35 to 45% narrower than by G₀W₀ in our tests."], "values": {"r²SCAN_gap_without_the_coupling_eV": 2.99, "r²SCAN_gap_with_the_coupling_eV": 2.99, "valence_top_at": "zone-boundary point k = (0, 0, 0.5)", "conduction_bottom_at": "zone-boundary point k = (0, 0.5, 0)", "valence_spin_splitting_meV": 0, "valence_spin_splitting_coefficient_α_eV_Å": 0, "conduction_spin_splitting_meV": 0, "conduction_spin_splitting_coefficient_α_eV_Å": 0}, "structure": {"cell": {"a": 8.569, "b": 9.212, "c": 10.414, "alpha": 70.7, "beta": 71.98, "gamma": 85.5}, "sites": [["C", "2i", 0.004, 0.4677, 0.1778], ["C", "2i", 0.0488, 0.6209, 0.1422], ["C", "2i", 0.0622, 0.3565, 0.2781], ["C", "2i", 0.1501, 0.6556, 0.2109], ["C", "2i", 0.1615, 0.4032, 0.3416], ["C", "2i", 0.2074, 0.8127, 0.1763], ["C", "2i", 0.253, 0.7945, 0.4088], ["C", "2i", 0.2939, 0.0544, 0.0512], ["C", "2i", 0.3227, 0.0162, 0.1836], ["C", "2i", 0.3403, 0.198, 0.9487], ["C", "2i", 0.4002, 0.1172, 0.2196], ["C", "2i", 0.4084, 0.6497, 0.5714], ["C", "2i", 0.4202, 0.2984, 0.9834], ["C", "2i", 0.4183, 0.7281, 0.4236], ["C", "2i", 0.4507, 0.2585, 0.1155], ["H", "2i", 0.0039, 0.7108, 0.0657], ["H", "2i", 0.0319, 0.2357, 0.3073], ["H", "2i", 0.0776, 0.5647, 0.8701], ["H", "2i", 0.1585, 0.7045, 0.4551], ["H", "2i", 0.2084, 0.3195, 0.4213], ["H", "2i", 0.195, 0.9113, 0.9668], ["H", "2i", 0.2162, 0.8831, 0.4594], ["H", "2i", 0.3155, 0.2292, 0.8474], ["H", "2i", 0.4228, 0.0874, 0.3218], ["H", "2i", 0.4594, 0.4103, 0.9048], ["H", "2i", 0.4544, 0.6448, 0.3661], ["H", "2i", 0.5149, 0.3391, 0.1384], ["H", "2i", 0.5133, 0.8188, 0.3802], ["O", "2i", 0.0531, 0.0178, 0.6206], ["O", "2i", 0.1404, 0.8812, 0.8219], ["O", "2i", 0.1787, 0.152, 0.7232], ["O", "2i", 0.3365, 0.9925, 0.5957], ["N", "2i", 0.2054, 0.5492, 0.3095], ["N", "2i", 0.2211, 0.9253, 0.052], ["N", "2i", 0.2651, 0.8664, 0.2588], ["N", "2i", 0.3996, 0.5838, 0.689], ["Cl", "2i", 0.1776, 0.0117, 0.6892]], "relaxed_in": "r²SCAN+rVV10", "starting_structure": "a measured one from the Crystallography Open Database"}, "ground_state": {"method": "r²SCAN+rVV10", "program": "dft", "energy_above_hull_meV_per_atom": 461, "magnetic_order": "none"}, "notes_on_the_results": {"notes": ["Without the coupling, neither edge is a threefold level that lies clear of the other bands, so no split-off energy is given.", "The remaining notes are on the crystal's structure and ground state.", "Its volume ends 7% smaller than in the measured structure from which it began. The calculation leaves out thermal and zero-point expansion."]}, "run_times": {"this_property": ["r²SCAN single point, 2 runs (74 atoms): 12 s (12 k-points) and 31 s (60 k-points) on 16 vCPUs (Intel Xeon).", "r²SCAN single point with band energies, 2 runs (74 atoms, 12 k-points): 30 s (bands at 38 k-points) and 50 s (bands at 70 k-points) on 16 vCPUs (Intel Xeon).", "r²SCAN+SOC single point with band energies (74 atoms, 12 k-points, with a search for the band edges over many further k-points): 59 s on 16 vCPUs (Intel Xeon).", "Together these used 49 vCPU-minutes."]}}